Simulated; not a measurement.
{"formula": "C6H13NO2", "space_group": "P1", "property": "orbital make-up of the electronic states", "method": {"name": "r²SCAN+rVV10, with Löwdin's projections of the states", "program": "our DFT code", "known_error": "In our tests on 61 crystals, our DFT code and VASP agreed within 0.05 eV on a centre and 1 point on a share nine times in ten, but another choice of orbitals often changes a share by 10 to 60% of itself, and typically moves a centre by 0.1 eV, or by 0.3 for an early metal's d and 0.7 for a metal's p."}, "notes": ["Our DFT code projects the states on free atoms' orbitals, made orthogonal by Löwdin's method, and our own script averages over energy, so counts and shares are approximate.", "A shell's centre is the mean energy of the middle 80% of its filled states, over all its element's atoms, and its marks are the means around their 10% and 90% points. Its count includes its share of the bonds, so a formally empty shell has one too.", "What a shell has below the lowest energy that is counted, as in the 2s bands of N, O and F, is left out, so its count can be short.", "Energies are from the valence-band top, and states are counted down to −12 eV. A shell may have gaps between its marks, so its centre is a mean and needn't be a level. Weight in a distant band can pull a mark far out, and the centre too.", "The shares of the highest filled and the lowest empty state are means over any states that are degenerate with them. Those within 0.3 eV can differ, since a flatter band nearby can outweigh that state.", "The rest of the states lies in shells that aren't named, such as most elements' outer s, or in no orbital, as between the atoms.", "The remaining notes are on the crystal's structure and ground state.", "In a crystal of molecules, the gap in r²SCAN+rVV10 was typically 35 to 45% narrower than by G₀W₀ in our tests."], "structure": {"cell": {"a": 5.088, "b": 5.377, "c": 13.363, "alpha": 92.7, "beta": 98.01, "gamma": 111.28}, "sites": [["C", "1a", 0, 0, 0], ["C", "1a", 0.0039, 0.7222, 0.0183], ["C", "1a", 0.0583, 0.3545, 0.5651], ["C", "1a", 0.0744, 0.692, 0.1319], ["C", "1a", 0.3098, 0.9446, 0.1886], ["C", "1a", 0.6303, 0.0893, 0.6423], ["C", "1a", 0.6471, 0.978, 0.4605], ["C", "1a", 0.757, 0.0977, 0.7536], ["C", "1a", 0.7732, 0.8263, 0.7763], ["C", "1a", 0.8255, 0.079, 0.5662], ["C", "1a", 0.8058, 0.612, 0.1809], ["C", "1a", 0.8514, 0.5243, 0.2865], ["H", "1a", 0.1838, 0.4383, 0.6405], ["H", "1a", 0.2044, 0.3434, 0.5138], ["H", "1a", 0.1495, 0.5245, 0.1341], ["H", "1a", 0.169, 0.6927, 0.8864], ["H", "1a", 0.2103, 0.4748, 0.9683], ["H", "1a", 0.2264, 0.1043, 0.1975], ["H", "1a", 0.3565, 0.0269, 0.795], ["H", "1a", 0.3888, 0.9072, 0.2642], ["H", "1a", 0.4229, 0.807, 0.9891], ["H", "1a", 0.4278, 0.9156, 0.6254], ["H", "1a", 0.491, 1.0195, 0.1485], ["H", "1a", 0.4919, 0.7732, 0.4579], ["H", "1a", 0.5285, 0.1064, 0.4385], ["H", "1a", 0.5781, 0.2688, 0.6342], ["H", "1a", 0.5721, 0.3567, 0.8109], ["H", "1a", 0.6267, 0.1417, 0.8931], ["H", "1a", 0.6341, 0.4488, 0.1316], ["H", "1a", 0.654, 0.4623, 0.3184], ["H", "1a", 0.7823, 0.9807, 0.4035], ["H", "1a", 0.7374, 0.7823, 0.1849], ["H", "1a", 0.7943, 0.5702, 0.9869], ["H", "1a", 0.9273, 0.9374, 0.5887], ["H", "1a", 0.9692, 0.2564, 0.7729], ["H", "1a", 0.92, 0.3536, 0.2838], ["H", "1a", 0.9615, 0.4959, 0.538], ["H", "1a", 1.0136, 0.6851, 0.3396], ["O", "1a", 0.2163, 0.1656, 0.9721], ["O", "1a", 0.5557, 0.6583, 0.803], ["O", "1a", 0.7814, 0.0449, 0.0151], ["O", "1a", 0.9972, 0.7874, 0.7649], ["N", "1a", 0.2154, 0.6714, 0.9624], ["N", "1a", 0.5672, 0.1599, 0.8175]], "relaxed_in": "r²SCAN+rVV10", "starting_structure": "a measured one from the Crystallography Open Database"}, "values": {"filled_shells": {"C 2p": {"electrons_per_atom": 2.9, "centre_eV": -4.12, "lower_mark_eV": -8.2, "upper_mark_eV": -1.8}, "H 1s": {"electrons_per_atom": 0.7, "centre_eV": -4.85, "lower_mark_eV": -9.9, "upper_mark_eV": -1.9}, "O 2p": {"electrons_per_atom": 4.7, "centre_eV": -2.39, "lower_mark_eV": -6.4, "upper_mark_eV": -0.1}, "N 2p": {"electrons_per_atom": 3.9, "centre_eV": -6.69, "lower_mark_eV": -8.8, "upper_mark_eV": -3.2}}, "shares_within_0.3_eV_of_the_valence_band_top_percent": {"O 2p": 80, "C 2p": 10, "N 2p": 5, "H 1s": 2, "the rest": 3}, "shares_within_0.3_eV_of_the_conduction_band_bottom_percent": {"C 2p": 44, "O 2p": 30, "H 1s": 12, "N 2p": 1, "the rest": 13}, "shares_of_the_highest_filled_state_percent": {"O 2p": 79, "C 2p": 11, "N 2p": 5, "H 1s": 2, "the rest": 3}, "shares_of_the_lowest_empty_state_percent": {"C 2p": 47, "O 2p": 33, "H 1s": 9, "N 2p": 2, "the rest": 9}}, "ground_state": {"method": "r²SCAN+rVV10", "program": "our DFT code", "energy_above_hull_meV_per_atom": 63, "magnetic_order": "none"}, "notes_on_the_results": {"notes": ["The remaining notes are on the crystal's structure and ground state.", "Its volume ends 6% smaller than in the measured structure from which it began. The calculation leaves out thermal and zero-point expansion."]}, "run_times": {"this_property": ["Our DFT code, r²SCAN+rVV10 single point with density of states (44 atoms, 90 k-points, 660-point k-mesh for the density of states): 2.5 min on 16 vCPUs (AMD EPYC)."]}}